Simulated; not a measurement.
{"formula": "Ta2Se3", "space_group": "C2/m", "property": "plasma frequency and Fermi velocity", "method": {"name": "r²SCAN+rVV10", "program": "The DFT code and BoltzTraP2 26.3.1", "known_error": "In our tests on 28 metals, its plasma frequencies missed the measured ones by 13% in the median and were mostly too high, most of all in the magnets Fe and FeSn, at 1.7 and 2.6 times the measured."}, "notes": ["BoltzTraP2 interpolated the bands from 5931 irreducible k-points. The sums over the Fermi surface are at 300 K, without spin–orbit coupling. The plasma frequency is Drude's, unscreened. All electrons are taken to have one mean free path λ, which isn't calculated. Correlations that make electrons heavier are left out."], "caution": "Some of these results are doubtful; see the notes after them.", "values": {"plasma_frequency_eV": 1.04, "rms_fermi_velocity_1e5_m_per_s": 2.38, "resistivity_times_mean_free_path_1e-16_ohm_m2": 121, "lowest_plasma_frequency_eV": 0.87, "highest_plasma_frequency_eV": 1.17, "resistivity_times_mean_free_path_along_best_axis_1e-16_ohm_m2": 106, "resistivity_times_mean_free_path_along_worst_axis_1e-16_ohm_m2": 131}, "structure": {"cell": {"a": 13.468, "b": 3.329, "c": 11.851, "beta": 123.22}, "sites": [["Ta", "4i", 0.086, 0, 0.1411], ["Ta", "4i", 0.2543, 0, 0.6066], ["Se", "4i", 0.0799, 0, 0.3533], ["Se", "4i", 0.3171, 0, 0.2886], ["Se", "4i", 0.3964, 0, 0.0271]], "relaxed_in": "r²SCAN+rVV10", "starting_structure": "a calculated one from the Alexandria database"}, "ground_state": {"method": "r²SCAN+rVV10", "program": "dft", "energy_above_hull_meV_per_atom": 18, "magnetic_order": "none"}, "notes_on_the_results": {"notes": ["The plasma frequency is 1.17 eV at 2° from the normal to the ab plane, 1.05 along b and 0.87 at 2° from a, with a root mean square of 1.04. On their own k-mesh, these sums have 0.16 states per eV and atom at the Fermi level.", "The resistivity times λ is 106 × 10⁻¹⁶ Ω m² at 6° from the normal to the ab plane, 130 along b and 131 at 6° from a, with a harmonic mean of 121.", "In this method it has few carriers, whose number rests on a slight overlap of the bands, so these figures are only rough.", "The remaining notes are on the crystal's structure and ground state.", "Another structure of this formula, one built by analogy with a form of Nb₂Te₃, in space group C2/m too but with its atoms arranged differently, lies 16 meV per atom below the crystal.", "Another structure of this formula, one from the Materials Project in space group P2_1/m, lies 11 meV per atom below the crystal."]}, "run_times": {"this_property": ["r²SCAN+rVV10 single point with band energies, 11 runs (10 atoms, 225 k-points): from 14 s (bands at 111 k-points) to 80 s (bands at 1,977 k-points) on 16 vCPUs (AMD EPYC), summing to 6.7 min.", "BoltzTraP2, band interpolation and Boltzmann transport, 4 runs (10 atoms, 3 bands): from 2 s (111 irreducible k-points) to 15 s (2,029 irreducible k-points) on 4 vCPUs (Intel Xeon), summing to 24 s.", "BoltzTraP2, band interpolation and Boltzmann transport (10 atoms, 3 bands, 5,931 irreducible k-points): 83 s on 32 vCPUs (Intel Xeon).", "Together these used 2.6 vCPU-hours."]}}